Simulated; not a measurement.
{"formula": "Nb5Ni", "space_group": "Cmmm", "property": "optical response and colour of a metal", "method": {"name": "r²SCAN", "program": "dft", "known_error": "In our tests on 21 metals, its reflectance near 633 nm missed the measured one by 4 percentage points in the median, but by 19 to 28 in copper, TiN and AuAl₂, and in an earlier test by 38 in VN."}, "notes": ["The spectrum is that of independent particles, without local fields or spin–orbit coupling. The free electrons' damping isn't calculated, but taken as 0.1 eV. The transitions between bands are smeared by 0.1 eV, and their lifetimes, which would smooth peaks and dips, are left out.", "A reflectance is a flat surface's at normal incidence, and the colour is that of its mirror reflection in daylight. They and ε are means over polarisations. The film is free-standing and has that mean ε, and the sunlight is AM1.5G. The sphere is far smaller than the wavelength, and a value for a range is a mean over photon energy.", "The lowest plasmon is taken as the first energy at which ε₁ rises through zero with an ε₂ under 2, or under 5 if that zero is sharp. The strongest peak of energy loss can lie far higher. Over 8 eV ε₁ often grazes zero, so the plasmon can be many eV wide, and another zero could have counted. Its energy hasn't been tested against measurement."], "caution": "The crystal's structure or ground state is in some doubt; see the notes after the results.", "structure": {"cell": {"a": 4.523, "b": 9.904, "c": 4.515}, "sites": [["Nb", "2a", 0, 0, 0], ["Nb", "4i", 0, 0.3375, 0], ["Nb", "4j", 0, 0.1613, 0.5], ["Ni", "2c", 0.5, 0, 0.5]], "relaxed_in": "r²SCAN", "starting_structure": "a calculated one from the Alexandria database"}, "values": {"unscreened_plasma_energy_of_free_electrons_eV": 4.1, "least_unscreened_plasma_energy_over_polarisations_eV": 3.66, "polarisation_of_plasmon_and_onset": "along a", "lowest_plasmon_eV": 11.88, "interband_onset_eV": null, "reflectance_percent": {"450 nm": 64, "550 nm": 70, "633 nm": 73, "650 nm": 73}, "permittivity_at_633_nm": {"ε1": -19, "ε2": 34}, "interband_ε2": {"0.5 eV": 128, "0.75 eV": 97, "1 eV": 80, "1.25 eV": 68, "1.5 eV": 57, "2 eV": 32, "3 eV": 16, "5 eV": 14}, "plasmonic_quality_−ε1/ε2_at_633_nm": 0.57, "colour_CIELAB": {"L*": 87, "a*": 0, "b*": 5, "C*": 5}, "sunlight_absorbed_by_an_opaque_piece_percent": 29, "daylight_through_a_10_nm_film_percent": 14, "width_of_hyperbolic_range_eV": 0.0, "absorption_of_a_small_sphere_in_water_um2_per_um3": {"400 to 700 nm": 11, "700 to 1350 nm": 2.3}, "mean_interband_ε2_from_800_to_2500_nm": 83}, "ground_state": {"method": "r²SCAN", "program": "dft", "energy_above_hull_meV_per_atom": 110, "magnetic_order": "none"}, "notes_on_the_results": {"notes": ["The free electrons' plasma energy is 4.10 eV (4.7 along a, 3.9 along b and 3.7 along c). The plasmon is given for light polarised along a, where the crystal conducts best. With the transitions between bands, the lowest plasmon lies at 11.88 eV, where that polarisation's ε₁ rises through zero and ε₂, with the free electrons' part, is 1.8.", "For light polarised along a, the ε₂ of the transitions between bands is already over 1 at 0.3 eV, the lowest energy that is looked at, so no onset is given. A clear window, in which it stays under 1 just above the plasmon, is looked for only where the plasmon lies under 5 eV.", "At 633 nm, depending on the polarisation, it reflects 72% along a, 75% along b and 72% along c, a contrast of 3 points.", "The absorption of a small sphere of it in water has no strong, clear peak between 0.5 and 5 eV, but rises to 36 μm² per μm³ by 5 eV. The sphere's plasmon needs ε₁ near −3.5 and a small ε₂.", "From 0.38 eV to 0.62 eV, ε₁ is negative for one polarisation and positive for another. But to count as hyperbolic it has to be larger in size than ε₂ in both, and no such range is 0.05 eV wide. Within that stretch it comes nearest at 0.48 eV, where ε is −38 + 136i along a, −18 + 141i along b and 12 + 157i along c.", "The remaining notes are on the crystal's structure and ground state.", "Another structure of this formula, one from Alexandria in space group Cmmm too but with its atoms arranged differently, lies 29 meV per atom below the crystal."]}, "run_times": {"this_property": ["r²SCAN single point with independent-particle optics (6 atoms, 640 k-points, 320-point k-mesh for the optics, 104 bands, k·p interpolation between the k-points): 75 s on 4 vCPUs (Intel Xeon)."]}}